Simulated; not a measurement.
{"formula": "ScHf3Fe4", "space_group": "R-3m", "property": "magnetic ground state among collinear orders", "method": {"name": "r²SCAN", "program": "dft", "known_error": "On metals of V to Ni other than oxides and halides in our tests, it told rightly whether a magnet has a net moment or is an antiferromagnet in 82 of 96, made strong magnets' net moments 14% too large on average, and gave moments to 13 of 22 that have no magnetic order. Its competing phases and elements may have used any of our builds. Put on one zero, their energies agreed within 0.13 meV per atom in nine of ten, but about one magnetic run in fifty ended in another state."}, "notes": ["The values leave out spin–orbit coupling.", "r²SCAN puts the magnetic metals Cr, Fe and Co too low in energy beside many of their compounds, so one that has been made can seem unstable, most of all where that element is among its competing phases."], "values": {"magnetic_order": "none", "kind_of_order_is_decided_in_this_method": true, "net_moment_μB_per_formula_unit": 0.0}, "structure": {"cell": {"a": 4.402, "c": 21.557}, "sites": [["Sc", "3a", 0, 0, 0], ["Hf", "3b", 0, 0, 0.5], ["Hf", "6c", 0, 0, 0.2513], ["Fe", "6c", 0, 0, 0.1263], ["Fe", "6c", 0, 0, 0.3763]], "relaxed_in": "r²SCAN", "starting_structure": "a calculated one from the Alexandria database"}, "ground_state": {"method": "r²SCAN", "program": "dft", "energy_above_hull_meV_per_atom": 120}, "notes_on_the_results": {"notes": ["No lower state came from starting with parallel or opposed spins."]}}